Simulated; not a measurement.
{"formula": "MgNiO2", "space_group": "I4_1/amd", "property": "electric field gradients and quadrupole couplings", "method": {"name": "r²SCAN+U (U = 2.4 eV on Ni)", "program": "our DFT code", "known_error": "In our tests on 74 crystals, none a known magnet or with a U, 83 quadrupole couplings lay typically 10% from the measured ones, but small ones can be far off, and in four salts with nearly degenerate d orbitals Fe's Mössbauer splittings were mostly 1.6 to 3 times too large."}, "notes": ["The gradients are for atoms at rest. Vzz is the tensor's principal value of largest size. A coupling is the size of eQVzz/h, for the isotope's tabulated quadrupole moment Q (Stone, IAEA, INDC(NDS)-0833, 2021).", "The gradient at Ni is less sure than the known error says. In our repeats of gradients over 0.3 × 10²¹ V/m² that passed our other checks, our DFT code's and VASP's sizes differed by over a quarter at 17 of 48 sites of Ni and 12 of 44 of Ir, against 4% of all others.", "The gradients are those of the magnetic state, whose order, uneven filling of the orbitals or slight distortion can give a site a gradient or an asymmetry that the structure's symmetry forbids. Where it makes a site's atoms differ, the largest is given. An NQR line leaves out the hyperfine field of that order, which would split it.", "The remaining notes are on the crystal's structure and ground state.", "In our tests on oxides of divalent Mn or Ni, the gap in r²SCAN with a U was mostly too narrow, by up to 1.8 eV.", "r²SCAN+U can choose the wrong magnetic order, or give one to a crystal that really has none."], "caution": "Some of these results are doubtful; see the notes after them.", "structure": {"origin_choice": 2, "cell": {"a": 4.191, "c": 8.371}, "sites": [["Mg", "4a", 0, 0.75, 0.125], ["Ni", "4b", 0, 0.25, 0.375], ["O", "8e", 0, 0.25, 0.1244]], "relaxed_in": "r²SCAN+U (U = 2.4 eV on Ni)", "starting_structure": "a calculated one from the Alexandria database"}, "values": {"sites": {"Mg": {"Vzz_1e21_V_per_m2": 0.069, "asymmetry": 0.0, "Vzz_axis": "along c (towards a neighbouring O)", "isotope": "25Mg", "quadrupole_coupling_size_MHz": 0.333, "highest_NQR_line_MHz": 0.1}, "Ni": {"Vzz_1e21_V_per_m2": -0.21, "asymmetry": 0.03, "isotope": "61Ni", "quadrupole_coupling_size_MHz": 0.828, "highest_NQR_line_MHz": 0.414}, "O": {"Vzz_1e21_V_per_m2": 3.8, "asymmetry": 0.96, "isotope": "17O", "quadrupole_coupling_size_MHz": 2.35, "highest_NQR_line_MHz": 0.626}}}, "ground_state": {"method": "r²SCAN+U", "program": "our DFT code", "energy_above_hull_meV_per_atom": 0, "magnetic_order": "antiferromagnetic"}, "notes_on_the_results": {"notes": ["Where the asymmetry is near 1, Vzz's sign and axis say little."]}, "run_times": {"this_property": ["Our DFT code, r²SCAN+U single point with electric field gradients (16 atoms, 300 k-points, spin-polarised): 28 s on 16 vCPUs (AMD EPYC)."]}}